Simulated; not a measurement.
{"material": "amorphous Ge₃₉Te₄₀Se₂₁", "family": "selector and phase-change alloys", "design": {"base": "Ge", "second": "Te", "second_percent": 40, "third": "Se", "third_percent": 21, "fourth": null, "fourth_percent": 0}, "nominal_atomic_percent": {"Ge": 39.0, "Se": 21.0, "Te": 40.0}, "method": "A learned potential (a NEP) cooled 6 melts of about 100 atoms (starting temperature 1200 K) at 0.7 K/ps, under 0.3 GPa, and another, PET-MAD, annealed them. r²SCAN+rVV10 then relaxed each glass's atoms and volume at 0 K. The melts were cooled under a load, which was chosen to bring six trial glasses near their measured densities. So fast a quench leaves more disorder than a real glass has, and the composition may really crystallise or unmix. The cells were relaxed in r²SCAN+rVV10 at one k-point, without spin, first by VASP and then more tightly by our DFT code, which moved a cell's atoms by up to 1.09 Å. The density, the neighbours, the spectrum and HSE06's levels are our DFT code's, of the cells as it left them. The moduli, the formation energy and any dielectric constant are VASP's, of the cells as VASP had left them. A cell counts as relaxed if no force is over 0.15 eV/Å. A learned potential proposes how the ions follow a strain or a field, and directions in which it slides are pinned. That can leave one cell's modulus a fifth too high. The moduli are Voigt's averages, an upper bound. Neighbours are counted within 0.4 Å of the sum of their covalent radii but not across four-membered rings, and their means are over the atoms. The mean bond length averages each kind of bond's median. The formation energy is from the elements' crystals and molecules, whose runs had their own cutoff and k-meshes, with no correction. The electrons' responses are plain r²SCAN's. The spectrum is our DFT code's, of independent electrons on a 2×2×2 mesh, with the empty bands raised by HSE06's shift. Tauc's line is fitted where α is 100,000 to 400,000 per cm. The index is at 1550 nm, from that spectrum alone. The index leaves out the defects' absorption, below the Tauc gap or under 0.25 eV in r²SCAN. A nearly gapless cell's index can be a fifth from the others'. In plain r²SCAN the mean gap of the cells is 0.58 eV at Γ, but 0.41 eV on the spectrum's mesh, so a gap at Γ can overstate a cell's band gap.", "check_against_measurements": {"summary": "Against measurements on chalcogenide films and glasses, this method's mean error, and its root-mean-square error in a change, were: density 3% low and 4% (32 cases, and 1 with no value); Young's modulus 14% low and 20% (32 cases); index 7% high and 11% (18 cases); dielectric constant κ 4% high and 24% (8 cases, and 2 with no value); Tauc gap 22% low and 29% (27 cases). Over amorphous materials of all sorts, they were 1% high and 2% for 50 bond lengths, and 1% high and 13% for 53 coordination numbers. Between like materials the Tauc gap did no better than predicting no change. There were too few cases to judge dielectric constant κ. No formation energy or thermal conductivity was compared. The check didn't have our DFT code's relaxation, spectra and levels, so the errors with those are untested.", "properties": {"density": {"bar": "met", "least_change_taken_as_resolved": "10%"}, "Young's modulus": {"bar": "missed, with an error in a change of 20%, against a bar of 13% and 44% for predicting no change", "least_change_taken_as_resolved": "22%"}, "refractive index": {"bar": "missed, with an error in a change of 11%, against a bar of 3.5% and 22% for predicting no change", "least_change_taken_as_resolved": "13%"}, "mean bond length": {"bar": "missed, with an error in a change of 2.7% among films, against a bar of 2% and 22% for predicting no change", "least_change_taken_as_resolved": "4%"}, "mean coordination number": {"bar": "missed, with an error in a change of 13% (15% among films), against a bar of 10% and 69% for predicting no change", "least_change_taken_as_resolved": "17%"}}, "failed": {"Tauc gap, between like materials": "an error in a change of 29%, against a bar of 9% and 24% for predicting no change"}}, "density_g_per_cm3": {"mean": 5.115, "standard_error": 0.029, "cells": 6}, "youngs_modulus_gpa": null, "refractive_index": null, "tauc_gap_ev": {"mean": 0.614, "standard_error": 0.078, "cells": 6}, "mean_coordination": {"mean": 2.787, "standard_error": 0.007, "cells": 6}, "mean_bond_length_angstrom": {"mean": 2.569, "standard_error": 0.011, "cells": 6}, "formation_energy_ev_per_atom": {"mean": -0.028, "standard_error": 0.004, "cells": 6}, "reuss_lower_bound_on_youngs_modulus_gpa": null, "neighbours": {"Ge": {"Ge": {"number": 0.479, "median_distance_angstrom": 2.52}, "Se": {"number": 1.124, "median_distance_angstrom": 2.403}, "Te": {"number": 2.064, "median_distance_angstrom": 2.648}}, "Se": {"Ge": {"number": 2.087, "median_distance_angstrom": 2.403}, "Te": {"number": 0.032, "median_distance_angstrom": 2.591}}, "Te": {"Ge": {"number": 2.013, "median_distance_angstrom": 2.648}, "Te": {"number": 0.25, "median_distance_angstrom": 2.825}}}, "spectrum": {"note": "Near and below the gap it includes the defect states that so fast a quench leaves. There one cell's transition can dominate, and so coarse a mesh can exaggerate it. Points that those lowest transitions dominate are left out.", "photon_energy_ev": [0.1, 1.1, 1.6, 2.1, 2.6, 3.1, 3.6], "epsilon_2": [0.0, 4.389, 7.87, 10.041, 10.537, 11.017, 11.77]}, "each_cells_hse06_gap_between_levels_at_gamma_ev": [0.869, 0.555, 0.98, 0.564, 1.221, 1.0], "hse06_shift_of_the_spectrum_ev": 0.332, "each_cells_refractive_index": [4.111, 3.993, 3.966, null, 3.354, 3.799], "notes_on_the_results": {"why_null": "Values of refractive_index and each_cells_refractive_index that aren't known to be sound are left out. Values of youngs_modulus_gpa and reuss_lower_bound_on_youngs_modulus_gpa that aren't known to be sound are left out.", "remarks": ["Cell 1 gave no response to a field. As VASP had left it, its gap in r²SCAN is under 0.25 eV on the spectrum's finer mesh, which is too narrow for a finite field, and its response is left out.", "Cell 2 gave no response to a field. As VASP had left it, its gap in r²SCAN is under 0.25 eV, which is too narrow for a finite field.", "Cell 4 gave no response to a field. As VASP had left it, its gap in r²SCAN is under 0.25 eV on the spectrum's finer mesh, which is too narrow for a finite field, and its response is left out.", "HSE06's highest filled and lowest empty levels at Γ may be a defect's.", "HSE06's shift is how much further apart it puts the six levels on each side of the gap, on average, than r²SCAN does.", "Tauc's line is fitted to the cells' mean r²SCAN spectrum of independent electrons, raised by HSE06's shift, where α is 100,000 to 400,000 cm⁻¹.", "The cells that have a spectrum have a mean density of 5.115 g/cm³."]}, "run_times": ["melt and quench on a learned NEP in LAMMPS, and an anneal on PET-MAD-S 1.6, 6 runs (100 atoms): 1,158 to 1,199 s each on 4 vCPUs (AMD EPYC).", "r²SCAN+rVV10 relaxation in our DFT code, 6 runs (100 atoms): 80 to 211 s each on 8 vCPUs (AMD EPYC, Intel Xeon).", "r²SCAN optical spectrum and HSE06 levels in our DFT code, 6 runs (100 atoms): 137 to 201 s each on 16 vCPUs (AMD EPYC)."]}